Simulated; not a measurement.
{"formula": "Bi2CuSbSe5", "space_group": "Cmc2_1", "property": "relaxed structure and formation energy", "method": {"name": "r²SCAN+rVV10", "program": "dft"}, "notes": ["A learned potential took the relaxation's first steps, and DFT finished it. No distortion of lower symmetry was looked for, except any that an order of spins or orbitals brings, so the crystal may be unstable against one.", "The values with spin–orbit coupling rest on a further run, with no atom moved. All the others leave it out. In our tests on four compounds of Pb, formation energies lay 0.12 eV per atom below measured enthalpies on average without the coupling, and 0.03 below with it.", "The hull is built from a list of measured and predicted phases of these elements, in the same method. Most of those were relaxed by a learned potential and then loosely by DFT, which in a few left the potential's cell as it was.", "In our tests the cohesive energies of 22 transition metals missed by 0.4 eV per atom on average, and a compound carries its elements' errors in proportion.", "Without spin–orbit coupling, which lowers free atoms of Tl, Pb, Bi and Po, the cohesive energy is too high.", "A label such as Bi1 counts that element's sites, in the structure's order.", "Our list of phases has no other structure of this formula, so none was compared.", "Its band edges weren't searched for again with spin–orbit coupling, so its gap with that may be too wide. Its two gaps alone don't show whether spin–orbit coupling has inverted the bands.", "r²SCAN+rVV10 puts Cu's and Ag's filled d levels too high, so such a compound's gap is typically 0.6 to 1.1 eV too narrow, and can close.", "With spin–orbit coupling a gap in r²SCAN+rVV10 is usually too narrow, unless the bands are inverted, so it needn't be nearer the real one than the gap without."], "caution": "Some of these results are doubtful; see the notes after them.", "structure": {"cell": {"a": 4.045, "b": 17.986, "c": 12.804}, "sites": [["Bi", "4a", 0, 0.0877, 0], ["Bi", "4a", 0, 0.1144, 0.3955], ["Cu", "4a", 0, 0.4275, 0.2007], ["Sb", "4a", 0, 0.2262, 0.6425], ["Se", "4a", 0, 0.049, 0.5994], ["Se", "4a", 0, 0.2871, 0.9619], ["Se", "4a", 0, 0.3008, 0.2754], ["Se", "4a", 0, 0.3734, 0.658], ["Se", "4a", 0, 0.4882, 0.3681]], "relaxed_in": "r²SCAN+rVV10", "before_relaxation": {"source": "a calculated one from the Alexandria database", "space_group": "Cmc2_1", "cell": {"a": 4.086, "b": 18.297, "c": 13.119}, "sites": [["Bi", "4a", 0, 0.0853, 0], ["Bi", "4a", 0, 0.1124, 0.3954], ["Cu", "4a", 0, 0.4246, 0.1986], ["Sb", "4a", 0, 0.2279, 0.6337], ["Se", "4a", 0, 0.0505, 0.5972], ["Se", "4a", 0, 0.2873, 0.9542], ["Se", "4a", 0, 0.2981, 0.2655], ["Se", "4a", 0, 0.3743, 0.6531], ["Se", "4a", 0, 0.4864, 0.3647]]}}, "values": {"formation_energy_eV_per_atom": -0.306, "energy_above_hull_meV_per_atom": 47, "cohesive_energy_eV_per_atom": 3.14, "band_gap_eV": 0.43, "gap_is_direct": true, "least_direct_gap_eV": 0.43, "density_g_per_cm3": 7.12, "volume_Å3_per_atom": 25.88, "magnetic_order": "none", "formation_energy_with_spin_orbit_eV_per_atom": -0.258, "band_gap_with_spin_orbit_eV": 0.13, "least_direct_gap_with_spin_orbit_eV": 0.13, "dimensions_of_bonding": 3, "is_polar": true, "nearest_neighbours_Å": {"Cu–Se": 2.41, "Sb–Se": 2.65, "Bi–Se": 2.77}, "neighbours": {"Bi1 and Bi2": "5 Se at 2.77 to 3.06 Å [more Se from 3.66 Å]", "Cu": "4 Se (1 at 2.41, 2 at 2.44 and 1 at 2.47 Å) [CuSe₄ tetrahedron, angles 94 to 113°]", "Sb": "6 Se (3 at 2.65 to 2.69 and 3 at 3.08 to 3.23 Å)", "Se1": "2 Cu at 2.44 Å (112° apart), 2 Bi at 2.77 and 2.86 Å and 1 Sb at 3.23 Å", "Se2": "2 Bi at 2.82 Å and 2 Sb at 3.08 Å", "Se3": "1 Cu at 2.47 Å and 2 Sb at 2.69 Å", "Se4": "1 Sb at 2.65 Å and 2 Bi at 2.95 Å", "Se5": "1 Cu at 2.41 Å and 4 Bi (2 at 2.97 and 2 at 3.06 Å)"}, "shortest_distances_of_other_pairs_Å": {"Cu–Sb": 3.51, "Bi–Sb": 3.75, "Bi–Bi": 3.87}, "lowest_mixture_of_other_formulas": [{"formula": "Bi2Se3", "space_group": "R-3m", "share_of_atoms": 0.556, "formation_energy_eV_per_atom": -0.439, "structure_is_from": "the Materials Project"}, {"formula": "CuSbSe2", "space_group": "Pnma", "share_of_atoms": 0.444, "formation_energy_eV_per_atom": -0.246, "structure_is_from": "the Materials Project"}], "energy_above_that_mixture_meV_per_atom": 47}, "notes_on_the_results": {"notes": ["With a gap as narrow as this crystal's, r²SCAN+rVV10 can put the wrong valley lowest, as it does in Ge.", "Through its 5 Se, Bi1 shares a face with 1 Bi, edges with 2 Bi, and corners with 2 Bi (Bi–Se–Bi 137°), 4 Cu and 3 Sb. Through its 5 Se, Bi2 shares faces with 1 Bi and 1 Sb, edges with 2 Bi, and corners with 2 Bi (Bi–Se–Bi 137°), 4 Cu and 2 Sb. Through its 4 Se, Cu shares edges with 2 Sb, and corners with 8 Bi and 2 Cu (Cu–Se–Cu 112°). Through its 6 Se, Sb shares a face with 1 Bi, edges with 2 Cu and 2 Sb, and corners with 5 Bi.", "The formation energy is relative to rhombohedral Bi, fcc Cu, rhombohedral Sb and trigonal Se.", "No moments survive from a start with parallel spins.", "The band gap is direct, at Γ."], "on_the_method": {"known_error": "On compounds with a large volume per atom in our tests, it missed measured formation enthalpies by 0.06 eV per atom and volumes by 1.7% on average. Its competing phases and elements may have used any of our builds. Put on one zero, their energies agreed within 0.13 meV per atom in nine of ten, but about one magnetic run in fifty ended in another state."}}, "run_times": {"relaxation_and_ground_state": ["The learned potential PET-MAD, first guess at the structure, which DFT may not use (18 atoms): 10 s on 4 vCPUs (Intel Xeon).", "r²SCAN+rVV10 single point, 2 runs (18 atoms): 17 s (24 k-points) and 32 s (20 k-points, spin-polarised) on 4 vCPUs (AMD EPYC).", "r²SCAN+rVV10 single point, 2 runs (18 atoms): 20 s (120 k-points) and 24 s (160 k-points) on 16 vCPUs (AMD EPYC).", "r²SCAN+rVV10 relaxation (18 atoms, 81 k-points, 9 steps): 44 s on 16 vCPUs (AMD EPYC).", "r²SCAN+rVV10 single point with band energies, 2 runs (18 atoms, 81 k-points): 18 s (bands at 4 k-points) and 41 s (bands at 69 k-points) on 16 vCPUs (AMD EPYC).", "r²SCAN+rVV10+SOC single point with band energies (18 atoms, 24 k-points, bands at 10 k-points): 33 s on 16 vCPUs (AMD EPYC).", "Together these used 52 vCPU-minutes."]}}